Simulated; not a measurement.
{"formula": "AgCu2PSe4", "space_group": "I-42m", "property": "point defect", "of": {"defect": "Tb on Ag's site"}, "method": {"name": "DD-RSH-CAM supercell at one k-point, with the atoms held where r²SCAN left them after a search in PBEsol, and corrected for its size, with the 4f electrons of Tb held in the core, as many as Tb³⁺ has", "program": "VASP 6.6.1, with our DFT code for the band gap and the permittivities, and pydefect 0.10.1 for the correction", "known_error": "This sort of defect wasn't checked systematically, but donors' levels deeper than 0.1 eV were 0.4 eV from measured ones on average, and anion vacancies' 0.2 eV; any level at which the 4f shell of Tb gains or loses an electron is missing, and so is any charge that needs one."}, "notes": ["Those differ slightly, which adds to the error of any difference between the runs, and can by itself fail a check.", "Only the nearest neighbours are listed, so longer bonds may be left out.", "The remaining notes are on the crystal's structure and ground state.", "r²SCAN puts Cu's and Ag's filled d levels too high, so such a compound's gap is typically 0.6 to 1.1 eV too narrow, and can close."], "caution": "Some of these results are doubtful; see the notes after them.", "structure": {"cell": {"a": 5.788, "c": 10.389}, "sites": [["Ag", "2a", 0, 0, 0], ["Cu", "4d", 0, 0.5, 0.25], ["P", "2b", 0, 0, 0.5], ["Se", "8i", 0.2214, 0.2214, 0.3693]], "relaxed_in": "r²SCAN", "starting_structure": "a calculated one from the Alexandria database"}, "values": {"host_band_gap_eV": 1.57, "stable_charges": [2, 1, 0], "further_charges_may_be_stable": true, "transition_levels": [{"charges": "+2/+1", "above_valence_band_eV": 0.83, "below_conduction_band_eV": 0.73}, {"charges": "+1/0", "above_valence_band_eV": 0.91, "below_conduction_band_eV": 0.66}]}, "ground_state": {"method": "r²SCAN", "program": "our DFT code", "energy_above_hull_meV_per_atom": 0, "magnetic_order": "none"}, "notes_on_the_results": {"notes": ["Charges from +2 to 0 were calculated, in a supercell of 48 atoms whose images lie 10.5 Å apart. There, at one mean-value k-point, away from Γ, VASP relaxed ten defect structures with PBEsol, and then, with r²SCAN, the best at each charge that the defect held. A relaxation stops, often at its first step in the second functional, once it is predicted to gain under 4 meV more in the first or 8 meV in the second, and that gain is counted. One that runs out of steps may have up to 50 meV left. The size correction (after Kumagai and Oba) uses a static permittivity of 12.1 to 12.3 by axis, from our DFT code's perturbation theory with r²SCAN. That functional gives this crystal a direct gap of only 0.53 eV, so the permittivity is a rough one, from a coarse k-mesh that avoids the points of high symmetry.", "VASP then ran DD-RSH-CAM on three of the defect's structures and on the perfect cell, with the atoms held. Those are the states that were stable in r²SCAN or might become so, and the hybrid hasn't tested any other charge. The valence-band top is the perfect cell's highest level, moved by r²SCAN's step from its k-point to the true top, and the gap of 1.6 eV is DD-RSH-CAM's by our DFT code. DD-RSH-CAM's share of exact exchange falls from 100% at short range to 9% at long range, which is the inverse of the crystal's electronic permittivity, and is half way between at 0.4 Å. In our tests DD-RSH-CAM gives Cu₂O its measured gap, but makes those of CuCl, CuBr and CuI 0.5 to 0.8 eV too wide.", "As the Fermi level rises through the gap, the defect's charge goes from +2 to +1, then 0. (+2/+1) lies 0.83 eV above the valence-band top and 0.73 eV below the conduction-band bottom. (+1/0) lies 0.91 eV above the valence-band top and 0.66 eV below the conduction-band bottom. No negative state was found to be stable in the gap.", "Counting from the valence-band top, the study from r²SCAN's energies, in HSE06's gap of 1.3 eV, has (+2/+1) at 0.62 eV; (+1/0) at 0.68 eV. That puts (+2/+1) 0.63 eV and (+1/0) 0.58 eV below HSE06's conduction-band bottom.", "At a charge of +2, it has 6 Se at 2.77 to 3.23 Å and 4 Cu at 3.31 to 3.37 Å, where Ag had 4 Se at 2.65 Å, and lies 1.1 Å off the site. At a charge of +1, with one unpaired electron and 37% of the atoms' spin on one Tb and one P, it has 6 Se at 2.79 to 3.20 Å and 4 Cu at 3.33 to 3.40 Å, where Ag had 4 Se at 2.65 Å, and lies 1.0 Å off the site. At a charge of 0, it has 6 Se at 2.70 to 3.21 Å, where Ag had 4 Se at 2.65 Å, and lies 1.1 Å off the site, and 2 Se atoms have moved 0.6 to 0.7 Å towards the defect's site.", "At a charge of 0, DD-RSH-CAM leaves a force of 0.9 eV/Å, net of any in the perfect cell, on an atom, so that state might gain up to some tenths of an eV by relaxing.", "The 4f electrons of Tb are held in the core, so any band edge, level or trapping that they would bring is left out. No run was made at a negative charge, since the search stops where PBEsol shows no level of the defect's own for more electrons, so such a state isn't ruled out.", "The charge +1 is stable by only 0.04 eV, which is within this method's error, so it may not be stable at all."]}, "run_times": {"this_property": ["Our DFT code, r²SCAN DFPT permittivity and Born charges with their ground state (8 atoms, 245 k-points, further k-points of its own for the field's response): 48 s on 16 vCPUs (AMD EPYC).", "Our DFT code, RPA@r²SCAN dielectric matrix at one q-point with its ground state (8 atoms, 4 k-points, 726 empty bands, 150 eV screening cutoff): 12 s on 16 vCPUs (AMD EPYC).", "Our DFT code, DD-RSH-CAM single point (8 atoms, 5×5×5 k-mesh): 64 s on 16 vCPUs (AMD EPYC).", "Our DFT code, DD-RSH-CAM's screened stand-in single point with band energies (8 atoms, 5×5×5 k-mesh, bands at 4 k-points): 1.8 min on 16 vCPUs (AMD EPYC).", "Our DFT code, r²SCAN single point (8 atoms, 75 k-points): 7 s on 4 vCPUs (AMD EPYC).", "Our DFT code, HSE06 single point with band energies (8 atoms, 5×5×5 k-mesh, bands at 4 k-points): 80 s on 16 vCPUs (AMD EPYC).", "Our DFT code, r²SCAN single point with band energies (8 atoms, 5×5×5 k-mesh, bands at 4 k-points): 10 s on 4 vCPUs (AMD EPYC).", "Our DFT code, r²SCAN DFPT permittivity and Born charges with their ground state (8 atoms, 75 k-points): 11 min on 4 vCPUs (AMD EPYC).", "Our DFT code, r²SCAN DFPT Γ-point phonons with their ground state (8 atoms, 75 k-points): 11 min on 16 vCPUs (AMD EPYC).", "pydefect, finite-size charge corrections, 9 runs: 2 to 3 s each on 4 vCPUs, summing to 21 s.", "Its runs, timed or not, include those on the perfect crystal, and the semilocal search for the defect's structures."]}}